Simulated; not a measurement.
{"formula": "SnSe", "space_group": "Pnma", "property": "the band gap as a Kohn–Sham gap plus an explicit derivative discontinuity", "method": {"name": "the GLLB-SC potential, starting from the crystal as relaxed in r²SCAN+rVV10", "program": "GPAW 26.7.0", "run_in": "GLLB-SC", "in_general": "Kuisma and colleagues' potential (2010) models exact exchange, and jumps when an electron is added. It runs self-consistently on the ground state's structure, in any antiferromagnetic order, without spin–orbit coupling. Against measured gaps (Tran and Blaha's list, 2017), at measured cells, ours err by 0.35 eV without bias for 29 common s–p semiconductors. They average 0.8 eV too high for 19 wide-gap insulators, and 0.9 too low for four copper(I) compounds. GPAW gives the levels and the discontinuity, and our own scripts find the band edges. Any check in JDFTx uses pseudopotentials from an atomic solver of our own, since it can't read GPAW's files."}, "structure": {"cell": {"a": 11.528, "b": 4.121, "c": 4.576}, "sites": [["Sn", "4c", 0.1179, 0.25, 0.1161], ["Se", "4c", 0.3536, 0.25, 0.0145]], "relaxed_in": "r²SCAN+rVV10", "starting_structure": "a calculated one from the Materials Project"}, "values": {"band_gap_in_GLLB-SC_in_eV": 1.2, "excess_of_the_least_direct_gap_over_the_band_gap_in_GLLB-SC_in_eV": 0.19}, "notes_on_the_results": {"notes": ["Band gap in GLLB-SC, by GPAW, on the structure that r²SCAN+rVV10 gave: 1.20 eV, indirect, from a point near k = (0.03, 0, 0.45) to a point near k = (0, 0.33, 0). The least direct gap is 1.39 eV, at a point near k = (0, 0.31, 0). Here k is in the reciprocal axes of the conventional cell.", "The Kohn–Sham levels lie 0.82 eV apart, and the derivative discontinuity raises the empty ones by 0.37 eV.", "Band gap in r²SCAN+rVV10 itself, by our DFT code in the ground state: 0.87 eV, indirect, from a point near k = (0, 0, 0.33) to a point near k = (0, 0.32, 0)."]}, "run_times": {"this_calculation": ["GPAW, GLLB-SC ground state and band-edge search (8 atoms, 48 k-points): 1.9 min on 16 vCPUs (Intel Xeon)."]}}